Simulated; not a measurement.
{"layers_of": "CH", "formula": "CH", "series": "Only the coverage changes.", "face": "NiSi₂(111)", "about": "Part of a network of reactions for the thermal atomic layer deposition of NiSi2 on itself. The slab was cut from the crystal at rev-vdW-DF2's lattice (a = 5.437 Å), and is 10.9 Å thick, with its lowest 50% of atoms held and Si outermost. In rev-vdW-DF2 it had the lowest surface energy of 18 endings of 9 low-index faces that aren't polar, each in its smallest cell, at chemical potentials midway between those of the film's equilibria with its two neighbouring solids. In rev-vdW-DF2's tests of this slab with Cl, CO and an adatom, a finer k-mesh than the energies' moved an energy of adsorption by up to 0.02 eV (2.5%), a wider cell (where the site was the same) by 0.009 eV (1.1%), and more held layers by 0.01 eV (1.2%), where the percentages are of those energies' mean size.", "method": "Plane-wave PAW DFT in our DFT code. rev-vdW-DF2 made the structures and vibrations, from starts that learned potentials proposed, and r²SCAN+rVV10, optB88-vdW and RPBE are single points on those structures. optB88-vdW is close kin to rev-vdW-DF2, so their agreement shows little. RPBE has no dispersion, so it binds large fragments too weakly, to the slab and to each other. A star marks what is adsorbed. Energies are electronic, with no zero-point energy unless they say so. PET-MAD ran with D3 dispersion. The slab is Ni36Si72, with its lowest 54 atoms held, in a cell of 1.15 nm² by 27.5 Å, with a dipole correction. Its k-mesh is 2×2 shifted for structures and 3×3 shifted for energies, which are extrapolated from a Gaussian smearing of 0.2 eV. Each energy had a search for lower electronic states. rev-vdW-DF2's also tested for a magnet, and the other methods have spin only where it found one. Each layer is the lowest that was found with every copy whole and touching the slab, and with no atom of the slab over about 1.8 Å from its site. It has to repeat with the cell, so an order that doesn't fit is missed. Copies may not come within bonding distance, of about 1.25 single bonds, except by metal, Si or B atoms, or as bare P. Nothing here tests a layer against breaking up, or against a compound of the film.", "known_errors": ["Against 9 binding energies of H, O and small molecules on Ru, Rh and Ir, derived from measurements, the mean absolute error was 0.33 eV (29% of the mean size) in rev-vdW-DF2, 0.49 (43%) in r²SCAN+rVV10, 0.33 (29%) in optB88-vdW and 0.29 (25%) in RPBE. In rev-vdW-DF2, all of them were too strong. RPBE's error is mostly that of NH₃ and two alkanes, which it binds too weakly or not at all. In rev-vdW-DF2, 7 differences between them of over 0.2 eV (0.61 on average) were 25% off, and 100% had the right sign. So rev-vdW-DF2 missed our pass mark (0.2 eV and 25%, with differences under 50% off and 85% right in sign). Trends between faces are barely tested. No measured case had a halogen, a precursor or a large ligand, or was on Mo or a compound.", "Against the 7 densest layers seen in vacuum on Ru and Rh, the mean absolute error was 0.10 of a layer (17% of the mean size) in rev-vdW-DF2, 0.14 (23%) in r²SCAN+rVV10, 0.10 (17%) in optB88-vdW and 0.08 (14%) in RPBE. Ours end where one more molecule binds by under 30 kT, partly at assumed temperatures, and Cl's and Br's were 56% and 31% too dense in rev-vdW-DF2, though slow sticking may limit the measured ones. Against 2 measured falls of binding with coverage on Ru, the mean absolute error was 0.18 eV (41% of the mean size) in rev-vdW-DF2, 0.15 (34%) in r²SCAN+rVV10, 0.18 (40%) in optB88-vdW and 0.07 (16%) in RPBE. So rev-vdW-DF2 met our pass mark (20% in the layers, and 0.2 eV and 50% in the falls). No measured case was of a large ligand, or on Mo or a compound.", "For 42 random fragments and faces, a search twice as long from another seed differed by 0.010 eV a copy on average over 216 counts (4% of their mean change with coverage), and 0.24 at worst, where no atom of the slab had moved by over 0.8 Å. Where one had, it was 0.037 eV a copy on average over 69 counts (11% of their mean change with coverage), and 0.23 at worst.", "In 54 random cases with no spin in the narrower cells, VASP's r²SCAN+rVV10 gave the changes in a copy's mean energy with coverage within 0.011 eV of this program's on average (2.4% of their mean size), and 0.05 eV at worst."], "search": "At each count the learned potential PET-MAD began 64 to 96 relaxations, of ordered and random arrangements and of changes to the lowest. Another learned potential also ranked the lowest, with short anneals. DFT relaxed up to 4 of each count, and a lower one may exist.", "reaction": "CH4(g) → CH* + 1.5 H2(g)", "how_to_read": "A further copy's energy is the mean for those added since the row before. Structures have z from the clean slab's highest atom. Distances between copies leave out H. Only the last listed copy vibrates, with everything else still, and it needn't be a typical one.", "clean_face_in_rev-vdW-DF2": {"sides_Å": [[11.53, 0.0], [-5.77, 9.99]], "repeats_of_its_smallest_cell": 9, "work_function_eV": 4.74, "highest_atoms_Å": "Si 0.06 2.19 -1.44; Si -1.87 5.52 -1.44; Si -3.79 8.85 -1.44; Si 3.90 2.19 -1.44; Si 1.98 5.52 -1.44; Si 0.06 8.85 -1.44; Si 7.75 2.19 -1.44; Si 5.82 5.52 -1.44; Si 3.90 8.85 -1.44; Ni 1.98 1.08 -0.72; Ni 0.06 4.41 -0.73; Ni -1.87 7.74 -0.72; Ni 5.82 1.08 -0.72; Ni 3.90 4.41 -0.72; Ni 1.98 7.74 -0.72; Ni 9.67 1.08 -0.72; Ni 7.75 4.41 -0.72; Ni 5.82 7.74 -0.72; Si 5.82 9.96 0.00; Si 9.67 3.30 0.00; Si 7.75 6.63 0.00; Si -1.87 9.96 0.00; Si 1.98 3.30 0.00; Si 0.06 6.63 0.00; Si 1.98 9.96 0.00; Si 5.82 3.30 0.00; Si 3.90 6.63 0.00"}, "layers": [{"copies": 1, "per_nm²": 0.9, "each_further_copy_eV": {"rev-vdW-DF2": 1.87, "r²SCAN+rVV10": 2.12, "optB88-vdW": 1.8, "RPBE": 2.16, "range": "0.36 eV, 18% of their mean size (0.32 eV without RPBE)", "signs": "agree"}, "in_rev-vdW-DF2": {"copies_by_their_bonds": {"C to 1 Ni and 2 Si": 1}, "bonds_to_the_slab_Å": {"C–Ni": "2.08", "C–Si": "1.90"}, "mean_bader_charge_e": -1.45, "work_function_eV": 4.74, "largest_move_of_a_slab_atom_Å": 0.37, "the_last_copy's_wavenumbers_cm-1": "317 539 543 750 905 3007", "structure_Å": "C 6.37 1.40 1.03; H 5.78 1.06 1.90"}}, {"copies": 4, "per_nm²": 3.5, "mean_of_all_copies_eV": {"rev-vdW-DF2": 1.74, "r²SCAN+rVV10": 1.89, "optB88-vdW": 1.69, "RPBE": 2.09}, "in_rev-vdW-DF2": {"copies_by_their_bonds": {"C to 1 Ni and 2 Si": 3, "C to 2 Ni and 2 Si": 1}, "bonds_to_the_slab_Å": {"C–Ni": "2.08 to 2.31", "C–Si": "1.85 to 1.97"}, "to_the_nearest_other_copy_Å": "2.91 to 3.82", "mean_bader_charge_e": -1.5, "work_function_eV": 4.47, "largest_move_of_a_slab_atom_Å": 1.15, "the_last_copy_is_bonded": "C to 1 Ni and 2 Si", "the_last_copy's_wavenumbers_cm-1": "317 544 548 750 914 3011", "structure_Å": "C 6.52 1.43 1.13; H 5.95 1.08 2.01; C 2.92 6.22 0.30; H 2.34 5.79 1.13; C 4.94 4.30 1.14; H 4.34 3.99 2.01; C 2.47 1.38 1.01; H 1.90 1.03 1.87"}}, {"copies": 6, "per_nm²": 5.2, "mean_of_all_copies_eV": {"rev-vdW-DF2": 1.6, "r²SCAN+rVV10": 1.73, "optB88-vdW": 1.55, "RPBE": 1.95}, "in_rev-vdW-DF2": {"copies_by_their_bonds": {"C to 1 Ni and 2 Si": 5, "C to 2 Ni and 2 Si": 1}, "bonds_to_the_slab_Å": {"C–Ni": "2.05 to 2.26", "C–Si": "1.84 to 1.99"}, "to_the_nearest_other_copy_Å": "3.03 to 3.30", "mean_bader_charge_e": -1.57, "work_function_eV": 4.4, "largest_move_of_a_slab_atom_Å": 1.59, "the_last_copy_is_bonded": "C to 2 Ni and 2 Si", "the_last_copy's_wavenumbers_cm-1": "330 399 640 816 1016 2894", "structure_Å": "C 1.71 8.43 1.08; H 2.44 8.14 1.85; C 5.42 1.59 1.11; H 6.10 1.32 1.93; C 3.44 5.12 1.06; H 4.02 4.83 1.94; C 0.18 5.65 1.21; H -0.59 5.26 1.90; C -1.47 8.54 1.14; H -2.19 8.20 1.90; C 1.08 2.88 0.41; H 0.40 2.50 1.20"}}, {"copies": 9, "per_nm²": 7.8, "mean_of_all_copies_eV": {"rev-vdW-DF2": 1.63, "r²SCAN+rVV10": 1.76, "optB88-vdW": 1.58, "RPBE": 2.0}, "in_rev-vdW-DF2": {"copies_by_their_bonds": {"C to 1 Ni and 2 Si": 8, "C to 2 Ni and 2 Si": 1}, "bonds_to_the_slab_Å": {"C–Ni": "1.97 to 2.21", "C–Si": "1.84 to 2.08"}, "to_the_nearest_other_copy_Å": "2.94 to 3.30", "mean_bader_charge_e": -1.56, "work_function_eV": 4.13, "largest_move_of_a_slab_atom_Å": 1.48, "the_last_copy_is_bonded": "C to 1 Ni and 2 Si", "the_last_copy's_wavenumbers_cm-1": "350 562 689 752 956 3008", "structure_Å": "C 10.21 0.32 1.12; H 10.22 0.93 2.02; C -1.88 7.02 1.09; H -1.83 7.68 1.97; C 2.49 4.33 0.37; H 2.34 5.02 1.22; C 3.12 7.36 1.09; H 2.57 6.98 1.97; C 7.85 3.59 1.15; H 7.86 4.21 2.06; C 1.96 0.41 1.10; H 1.98 1.02 2.02; C 6.92 -0.56 0.40; H 6.32 -0.88 1.27; C 6.35 7.00 1.15; H 6.39 7.65 2.03; C -0.43 3.56 1.15; H -0.43 4.25 2.00"}}, {"copies": 11, "per_nm²": 9.5, "mean_of_all_copies_eV": {"rev-vdW-DF2": 1.64, "r²SCAN+rVV10": 1.76, "optB88-vdW": 1.59, "RPBE": 2.01}, "in_rev-vdW-DF2": {"copies_by_their_bonds": {"C to 1 Ni and 2 Si": 9, "C to 2 Ni and 2 Si": 2}, "bonds_to_the_slab_Å": {"C–Ni": "2.06 to 2.27", "C–Si": "1.83 to 1.99"}, "to_the_nearest_other_copy_Å": "2.87 to 3.24", "mean_bader_charge_e": -1.59, "work_function_eV": 4.18, "largest_move_of_a_slab_atom_Å": 1.51, "the_last_copy_is_bonded": "C to 1 Ni and 2 Si", "the_last_copy's_wavenumbers_cm-1": "376 523 694 714 963 2984", "structure_Å": "C 1.23 9.47 0.22; H 0.57 9.21 1.07; C 2.96 7.30 1.12; H 2.38 6.95 1.99; C 7.59 3.66 1.25; H 7.72 4.32 2.12; C 5.16 1.48 1.20; H 5.72 0.92 1.96; C 1.92 4.24 0.20; H 1.92 4.97 1.04; C -1.70 7.26 1.14; H -1.56 7.87 2.03; C 4.64 4.61 1.26; H 3.88 4.35 2.01; C 1.47 1.12 1.31; H 2.28 1.05 2.04; C 6.65 7.86 1.21; H 6.16 7.40 2.09; C 10.15 0.25 1.10; H 10.06 0.88 2.00; C -0.73 3.61 1.13; H -0.72 4.33 1.96"}}, {"copies": 12, "per_nm²": 10.4, "mean_of_all_copies_eV": {"rev-vdW-DF2": 1.72, "r²SCAN+rVV10": 1.81, "optB88-vdW": 1.69, "RPBE": 2.13}, "in_rev-vdW-DF2": {"copies_by_their_bonds": {"C to 1 Ni and 2 Si": 9, "C to 2 Ni and 2 Si": 3}, "bonds_to_the_slab_Å": {"C–Ni": "1.92 to 2.23", "C–Si": "1.80 to 2.08"}, "to_the_nearest_other_copy_Å": "2.76 to 3.13", "mean_bader_charge_e": -1.57, "work_function_eV": 3.96, "largest_move_of_a_slab_atom_Å": 1.39, "the_last_copy_is_bonded": "C to 1 Ni and 2 Si", "the_last_copy's_wavenumbers_cm-1": "335 593 652 711 925 3042", "structure_Å": "C 4.43 5.30 1.21; H 3.79 4.89 2.01; C -1.72 7.09 1.18; H -1.57 7.88 1.94; C 4.99 2.76 0.27; H 4.37 2.39 1.11; C 10.41 0.34 1.28; H 10.52 1.26 1.86; C -0.65 9.82 0.26; H -0.14 9.40 1.14; C 2.02 4.45 0.15; H 1.94 5.15 0.99; C 2.67 7.89 1.17; H 2.14 7.54 2.06; C 1.95 0.45 1.20; H 2.16 1.01 2.13; C 6.57 7.61 1.36; H 5.87 7.09 2.03; C 7.74 1.12 0.32; H 7.76 1.91 1.10; C 7.59 4.74 1.34; H 8.21 4.11 1.99; C -0.46 3.62 1.09; H -0.49 4.28 1.97"}}], "denser_layers": "With 13 copies PET-MAD's relaxations left no such layer: two copies came within bonding distance (64 starts). DFT didn't try that count. So the last row is where the search ended, and a real layer may saturate before or after it.", "unevenness": "In rev-vdW-DF2 these counts lie above patches of a thinner and a denser layer: 4 (0.56 eV a cell). Either the copies gather into islands, or the denser layer rebuilds the face, or the cell or the search missed a lower arrangement.", "doubts": ["Some of these results are doubtful; see the notes after them."], "notes_on_the_results": {"doubts": ["With 4, 6, 9, 11, 12 in the cell, atoms of the slab move by up to 1.6 Å, which the listed structures don't show. So those energies include a lifting of atoms or a rebuilding of the face, which wasn't searched for itself. They can lie several eV a cell above the lowest, so no further copy's energy is listed between such a row and the next."]}, "run_times": ["a search for a fragment's layers with the learned potential PET-MAD (144 atoms): 3,612 s on 16 vCPUs (AMD EPYC).", "anneals by molecular dynamics, and relaxations with a learned potential, and not DFT, 6 runs (110 to 132 atoms): 89 to 113 s each on one shared H100.", "relaxations with a learned potential, and not DFT, 6 runs (110 to 132 atoms): 1 to 2 s each on one shared H100.", "rev-vdW-DF2 relaxation of a slab in our DFT code, 24 runs (108 to 132 atoms): 33 to 156 s each on 16 vCPUs (AMD EPYC).", "rev-vdW-DF2 single point on a slab in our DFT code, with a search for lower electronic states, 8 runs (108 to 132 atoms): 26 to 523 s each on 16 vCPUs (AMD EPYC).", "r²SCAN+rVV10 single point on a slab in our DFT code, with a search for lower electronic states, 7 runs (108 to 132 atoms): 128 to 273 s each on 16 vCPUs (AMD EPYC).", "optB88-vdW single point on a slab in our DFT code, with a search for lower electronic states, 7 runs (108 to 132 atoms): 47 to 92 s each on 16 vCPUs (AMD EPYC).", "RPBE single point on a slab in our DFT code, with a search for lower electronic states, 7 runs (108 to 132 atoms): 45 to 80 s each on 16 vCPUs (AMD EPYC).", "rev-vdW-DF2 force constants of an adsorbate by finite differences in our DFT code, 6 runs (110 to 132 atoms): 220 to 328 s each on 16 vCPUs (AMD EPYC)."]}